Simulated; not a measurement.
{"formula": "Hg2ZnS3", "space_group": "Cmc2_1", "property": "point defect", "of": {"defect": "Eu on Hg's site"}, "method": {"name": "r²SCAN supercell at one k-point, searched from several starting structures in PBEsol, corrected for its size, and set against HSE06's band edges", "program": "VASP 6.6.1, with our DFT code for the band edges and the permittivity, and pydefect 0.10.1 for the correction", "known_error": "Levels of a 4f shell weren't checked against measurement, but in r²SCAN Eu's lay 1.1 and 2.9 eV nearer the valence band, in two crystals, than an empirical model of spectra puts them; formation energies were 0.5 eV off for Schottky and Frenkel pairs, nearly all in halides, and a like calculation of neutral oxygen vacancies was 0.8 eV off."}, "notes": ["Charges from +1 to −1 were calculated, in a supercell of 48 atoms whose images lie 9.7 Å apart. There, at one mean-value k-point, away from Γ, VASP relaxed twelve defect structures with PBEsol, and then, with r²SCAN, the best at each charge that the defect held. A relaxation stops, often at its first step in the second functional, once it is predicted to gain under 4 meV more in the first or 8 meV in the second, and that gain is counted. One that runs out of steps may have up to 50 meV left. The size correction (after Kumagai and Oba) uses a static permittivity of 15.1 to 16.4 by axis.", "Where Eu has a partly filled d or f shell, its levels are less sure, since r²SCAN misplaces such a shell. Spin–orbit coupling is left out, though it is strong in the f shell of Eu.", "Each charge's spin was set by Hund's rule. Only the nearest neighbours are listed, so longer bonds may be left out."], "caution": "Some of these results are doubtful; see the notes after them.", "structure": {"cell": {"a": 12.163, "b": 7.035, "c": 6.626}, "sites": [["Hg", "8b", 0.1621, 0.1712, 0], ["Zn", "4a", 0, 0.3397, 0.4985], ["S", "4a", 0, 0.3579, 0.8524], ["S", "8b", 0.1558, 0.1774, 0.3876]], "relaxed_in": "r²SCAN", "starting_structure": "a calculated one from the Alexandria database"}, "values": {"host_band_gap_eV": 1.26, "stable_charges": [1, 0], "transition_levels": [{"charges": "+1/0", "above_valence_band_eV": 0.22, "below_conduction_band_eV": 1.03}], "formation_energy_with_fermi_level_at_valence_band_top_eV": {"+1": 0.56, "0": 0.78, "-1": 2.95}, "formation_energy_with_fermi_level_in_mid_gap_eV": 0.78, "growth_for_these_energies": {"favours_the_defect": "most", "chemical_potentials_from_elements_at_0_K_eV": {"Eu": -4.47, "Hg": 0.0}, "in_equilibrium_with": ["the phases into which the crystal would decompose, in its place", "elemental Hg", "solid HgS from the Materials Project", "solid Eu₃S₄ from the Materials Project"]}, "unpaired_electrons": {"+1": 6, "0": 7}}, "ground_state": {"method": "r²SCAN", "program": "our DFT code", "energy_above_hull_meV_per_atom": 27, "magnetic_order": "none"}, "notes_on_the_results": {"notes": ["Aligned by the mean electrostatic potential, HSE06's valence-band top lies 0.38 eV below r²SCAN's, and its conduction-band bottom 0.24 eV above r²SCAN's, whose gap is 0.64 eV with the supercell's settings. These values leave out spin–orbit coupling, which narrows the ground state's gap by 0.02 eV. Unless it is said below, a deep level stays put while those edges move, so its depth changes by that edge's shift.", "At a charge of +1 the hole has a wide orbital made of the band's own states, so that hole's energy is counted from the valence-band top, and moves with it from r²SCAN to HSE06.", "At a charge of +1, with six unpaired electrons and 92% of the atoms' spin on one Eu, it has 4 S at 2.69 to 2.82 Å, where Hg had 4 S at 2.57 Å, and lies 0.5 Å off the site. At a charge of 0, with seven unpaired electrons and 98% of the atoms' spin on one Eu, it has 4 S at 2.74 Å, where Hg had 4 S at 2.57 Å.", "These energies put the crystal 27 meV per atom above its competing phases of other formulas, which is within the functional's error, so it is taken as level with them, which narrows the chemical potentials' range or fixes them.", "The following capture's numbers are only for information, and aren't settled, since a carrier has a wide orbital, which so small a cell confines. At a charge of +1 the defect can capture an electron from the conduction-band bottom, which frees 1.03 eV. The atoms then move, by 7.1 amu^½ Å in mass-weighted distance, and give 0.15 eV to phonons, so the emission peaks at 0.89 eV. Of that relaxation, 0.09 eV is the correction for the cell's size, mostly for the ions' polarisation beyond it. The motion and its forces are only those within the cell. They relax too little within the cell for the phonons' energy to be told from noise, but by a classical estimate the band is 0.21 eV wide at half its height at 300 K. As it came, that energy is 22 meV, for a Huang–Rhys factor of 6.7, which is only for information. The two states' parabolas cross 1.3 eV up, which is the classical barrier to capture without light. Any error in HSE06's gap passes into these energies.", "The remaining notes are on the crystal's structure and ground state.", "Without spin–orbit coupling, a narrow gap in r²SCAN of a compound of Sb, Te, Hg or Tl can be too wide as well as too narrow."]}, "run_times": {"this_property": ["Our DFT code, r²SCAN single point (12 atoms, 36 k-points): 11 s on 4 vCPUs (AMD EPYC).", "Our DFT code, HSE06 single point (12 atoms, 64 k-points): 1.7 min on 16 vCPUs (AMD EPYC).", "Our DFT code, r²SCAN single point with band energies (12 atoms, 64 k-points, bands at 4 k-points): 15 s on 4 vCPUs (AMD EPYC).", "Our DFT code, r²SCAN DFPT Γ-point phonons, permittivity and Born charges with their ground state (12 atoms, 126 k-points, further k-points of its own for the field's response): 1.8 min on 16 vCPUs (AMD EPYC).", "pydefect, finite-size charge corrections, 11 runs: 2 to 3 s each on 4 vCPUs, summing to 23 s.", "Its runs, timed or not, include those on the perfect crystal, and any on an element, but not those behind its hull of competing phases."]}}